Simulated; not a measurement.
{"property": "binding of a point defect to a dislocation", "host": "GaAs", "host_structure": "zinc-blende", "dislocation": "90° Shockley partial", "burgers_vector": "1/6⟨112⟩, 2.31 Å long", "line": "⟨110⟩", "glide_plane": "{111}", "core": "As core", "form": "glide set, with the double-period reconstruction", "defect": "Al in place of Ga", "series": ["Substitutes for Ga, and its vacancy, at the 90° Shockley partial (As core; double period) in GaAs, by defect", "Al in place of Ga at the dislocations of GaAs, by dislocation"], "definition": "The defect's energy in the perfect crystal less that at its best place found at the core, each over the same cell without it, so that a positive value means attraction. The defect is defined by the atoms added and removed, and may take any shape. The main value has the Fermi level at the middle of each method's own gap, and on each side the charge that HSE06 makes stable there, among those found. The cores' own bands keep their filling.", "cell": "A periodic cell of 576 atoms, 16.0 Å long along the line, has two straight dislocations of opposite sign, joined by a ribbon of intrinsic stacking fault. Each lies 20 Å from the nearest other, and the cell was strained to cancel its mean stress, except along the line. The two cores are chemically unlike, and can carry opposite charges, which shifts each one's electrostatic potential. One dislocation takes the defect.", "method": "Plane-wave PAW DFT in our DFT code, at 0 K, with no vibrations or spin–orbit coupling. Every run has a cutoff of 330 eV (the middle of its fade, and below the program's default for many elements), with our DFT code's larger frozen core for As, and Gaussian smearing of 0.01 eV. r²SCAN relaxed the structures, at its own lattice. The values in HSE06 and a dielectric-dependent r²SCAN hybrid (8.6% exact exchange, which is 1/ε∞ in r²SCAN) are single points on those. Each supercell's energy follows our DFT code's search for lower electronic states, magnetic ones included. The reference is a perfect supercell of 576 atoms with the same length along the line. Forces are under 0.02 eV/Å, at the k-point (¼, ¼, ¼). Charged cells have Kumagai and Oba's correction, with r²SCAN's static permittivity (a mean of 13.7), and the two cells are aligned by the potential at the atoms farthest from the cores. A charge counts only where our own test finds its carriers bound to the defect, and not spread through the cell or along a core. A carrier that only a hybrid's own relaxation would trap is missed.", "search": "At the core the learned potential PET-MAD made 65 relaxations, from unlike sites and from random leaps. At each charge of the main search another learned potential relaxed 45 starts. DFT relaxed 24 structures: the lowest of those and some sites picked for their strain or bonding, and at other charges its own lowest and some with a bond opened. The perfect crystal was searched likewise, with 3 in DFT.", "known_errors": "This kind of calculation missed its small check against measurements. In Si, r²SCAN binds neutral O 44% and neutral B 90% more strongly than measured, and neutral Au 53% more weakly, though measurements average over sites. A weaker check of sites, mostly against images of nitride alloys, passed with 9 of 10: in eight cases in GaN, AlN and diamond (four from one experiment) r²SCAN puts the solute on the observed side of the core, as its size alone would, and in GaN it picks the dislocation that gathers more Al, but not the one that gathers more Mg. Binding energies in other hosts, and the charge levels, are unchecked. In 15 repeats, a cell with 1.8 times the atoms changed r²SCAN's binding by 0.025 eV (3%) on average, and by up to 0.08 eV (20%) for a charged dopant in GaAs. In 5, a longer line changed it by 0.016 eV (1%) on average. In 29 random cases, two searches from different seeds, one twice as wide and neither with exchanges of atoms, gave main values within 0.05 eV in 25. For a vacancy and an interstitial in SiC they differed by 0.6 and 0.7 eV (19 and 66%). In 6 cases the energy at some charge differed by over 0.1 eV, so the other charges and the levels are less sure. On 67 bindings in 14 semiconductors, r²SCAN in VASP differed by 0.024 eV (2%) on average, and at most by 0.18 eV (43%), for Cu in InP. That leaves out five in which VASP ended in another spin state, and those in which it gave no value. In 58 tests of r²SCAN, PBEsol and RPBE on small cells, these settings gave forces within 0.5% of those at 600 eV with the default cores.", "doubts": ["Some of these results are doubtful; see the notes after them."], "charge": {"at_the_core": 0, "in_the_perfect_crystal": 0}, "binding_energy_eV": {"r²SCAN": 0.02, "HSE06": 0.01, "dielectric-dependent r²SCAN hybrid": 0.02}, "by_charge": {"+2": {"r²SCAN at the core": "leaves holes in a band", "r²SCAN in the perfect crystal": "leaves holes in a band"}, "0": {"r²SCAN at the core": "4 As at 2.46–2.57 Å, 0.0 μB", "r²SCAN in the perfect crystal": "4 As at 2.45 Å, 0.0 μB", "binding_eV": {"r²SCAN": 0.02, "HSE06": 0.01}}, "−2": {"r²SCAN at the core": "4 As at 2.41–2.56 Å, 0.0 μB, but not stable while the clean core is neutral, so the core itself may hold these carriers", "r²SCAN in the perfect crystal": "leaves electrons in a band"}, "−3": {"r²SCAN at the core": "4 As at 2.42–2.47 Å, 1.0 μB, but not stable while the clean core is neutral, so the core itself may hold these carriers", "r²SCAN in the perfect crystal": "not calculated"}}, "charge_levels": {"about": "Transitions between the charges that count, in eV above the perfect crystal's valence edge, so with no shallow, hydrogen-like ones. HSE06 has only the charges that r²SCAN makes stable in or near its gap, at the core or in the crystal. The core's are given only within the window in which the clean core stays neutral, as judged by the clean array's bands and by opening a bond to trap two carriers. Here it's narrowed by a deeper trap, which separate runs found by relaxing a guest's charged form without the guest.", "r²SCAN": {"crystal's_gap": 0.96, "in_the_perfect_crystal": "none found", "window": [0.2, 0.51], "at_the_core": "none found", "binding_eV_with_the_Fermi_level_at_the_window's_ends": [0.02, 0.02]}, "HSE06": {"crystal's_gap": 1.36, "in_the_perfect_crystal": "none found", "window": [0.25, 0.78], "at_the_core": "none found", "binding_eV_with_the_Fermi_level_at_the_window's_ends": [0.01, 0.01]}}, "by_place": {"about": "r²SCAN's binding at each unlike place that it relaxed, with the charge 0 there and in the perfect crystal. It leaves out 1 where the defect didn't hold that charge or the other dislocation changed, which may be lower.", "columns": ["x from the core's middle (Å)", "y", "the clean site's volume (% over the crystal's)", "nearest atoms", "binding (eV)"], "rows": [[2.6, 3.6, 6.0, "4 As at 2.46–2.57 Å", 0.02], [-1.0, 3.7, 4.6, "4 As at 2.44–2.54 Å", 0.02], [4.1, 0.5, 5.8, "4 As at 2.41–2.55 Å", 0.01], [-11.3, -9.4, 0.1, "4 As at 2.45–2.46 Å", 0.0, "between the dislocations"], [-2.1, -6.3, -3.8, "4 As at 2.41–2.43 Å", -0.01], [1.0, 0.5, 3.0, "4 As at 2.44–2.52 Å", -0.01], [4.2, 0.4, 5.8, "4 As at 2.41–2.52 Å", -0.45]]}, "structures_in_r²SCAN": {"about": "Of the main states. Atoms are given in Å from the guest, with z along the line, and at the core y normal to {111}. The crystal's nearest neighbours are 2.45 Å apart. A Löwdin charge depends on its basis, and suits only a comparison of the two places.", "clean_core": {"period_ang": 8.02, "in_8.02_ang_of_line": {"rings_of_3_4_5_or_7_atoms": {"5": 4, "7": 8}, "atoms_without_their_four_usual_neighbours": {"As bonded to 1 As and 3 Ga": 4}}, "shortest_and_longest_bonds_ang": {"Ga–As": [2.39, 2.58], "As–As": [2.51, 2.51]}, "least_and_greatest_bond_angle_deg": [94, 133]}, "at_the_core": {"ang_from_the_core's_middle": 4.5, "side": "away from the extra half-plane (stretched)", "clean_site's_Voronoi_volume_percent_over_the_crystal's": 6.0, "clean_site's_neighbours": {"As": 4}, "nearest_atoms": "4 As at 2.46–2.57 Å", "ang_off_its_site": 0.01, "host_atoms_that_moved_over_0.3_bonds": 0, "Lowdin_charge_e": 0.36, "moment_added_to_the_cell_muB": 0.0, "atoms": ["Al 0.00 0.00 0.00", "As 1.27 -0.71 1.98", "As 1.30 -0.74 -2.00", "As -0.04 2.50 -0.01", "As -2.44 -0.80 0.13", "Ga 1.55 -3.15 1.87", "Ga 0.10 0.12 -3.99", "Ga 0.09 0.12 4.03", "Ga -3.56 0.05 -1.92", "Ga 2.29 3.39 -0.02", "Ga -1.20 3.38 2.00", "Ga 3.61 0.13 1.97", "Ga -1.20 3.40 -2.01", "Ga 3.61 0.14 -2.02", "Ga -3.58 0.05 2.13", "Ga 1.79 -3.18 -2.14", "As 0.58 -4.18 -0.27"]}, "in_the_perfect_crystal": {"nearest_atoms": "4 As at 2.45 Å", "ang_off_its_site": 0.0, "host_atoms_that_moved_over_0.3_bonds": 0, "Lowdin_charge_e": 0.36, "moment_added_to_the_cell_muB": 0.0, "relaxation_volume_from_the_cell's_pressure_ang3": 0.3, "atoms": ["Al 0.00 0.00 0.00", "As 0.00 2.45 0.00", "As -2.31 -0.82 0.00", "As 1.16 -0.82 -2.00", "As 1.16 -0.82 2.00", "Ga 1.16 -3.27 -2.01", "Ga -2.32 -3.27 0.00", "Ga 3.47 0.00 -2.01", "Ga -1.16 3.28 -2.00", "Ga -1.16 3.28 2.00", "Ga 0.00 0.00 -4.01", "Ga 1.16 -3.27 2.01", "Ga 0.00 0.00 4.01", "Ga 2.31 3.28 0.00", "Ga -3.47 0.00 -2.00", "Ga -3.47 0.00 2.00", "Ga 3.47 0.00 2.01"]}}, "notes_on_the_results": {"doubts": ["The defect is hardly bound or is repelled, so the value is only that of the best place tried, 4 Å from the core's middle, and would tend to zero farther out."]}, "run_times": ["r²SCAN relaxation of the host alone in the dipole's cell, with a search for lower electronic states, in our DFT code (576 atoms): 49 s on one H100.", "a search of a defect's sites and shapes, with the learned potential PET-MAD, 2 runs (576 atoms): 199 to 213 s each on 16 vCPUs (AMD EPYC, Intel Xeon).", "r²SCAN relaxation of the defect in the dipole's cell, with a search for lower electronic states, in our DFT code, 24 runs (576 atoms): 46 to 116 s each on one H100.", "relaxations with a learned potential, and not DFT, 7 runs (576 atoms): 3 to 12 s each on one shared H100.", "r²SCAN relaxation of the host after the guest has left, in the dipole's cell, with a search for lower electronic states, in our DFT code, 2 runs (576 atoms): 63 to 64 s each on one H100.", "HSE06 single point of the defect in the dipole's cell, with a search for lower electronic states, in our DFT code, 3 runs (576 atoms): 103 to 1,236 s each on one H100.", "HSE06 single point of the host alone in the dipole's cell, with a search for lower electronic states, in our DFT code (576 atoms): 87 s on one H200.", "r²SCAN relaxation of carriers that the clean core traps, in the dipole's cell, with a search for lower electronic states, in our DFT code, 2 runs (576 atoms): 57 to 72 s each on one H200.", "HSE06 single point of carriers that the clean core traps, in the dipole's cell, with a search for lower electronic states, in our DFT code (576 atoms): 92 s on one H200.", "dielectric-dependent r²SCAN hybrid single point of the defect in the dipole's cell, with a search for lower electronic states, in our DFT code (576 atoms): 132 s on one H100.", "dielectric-dependent r²SCAN hybrid single point of the host alone in the dipole's cell, with a search for lower electronic states, in our DFT code (576 atoms): 120 s on one H200.", "r²SCAN relaxation of the host alone in the perfect supercell, with a search for lower electronic states, in our DFT code (576 atoms): 41 s on one H100.", "r²SCAN relaxation of the defect in the perfect supercell, with a search for lower electronic states, in our DFT code, 3 runs (576 atoms): 44 to 63 s each on one H100.", "HSE06 single point of the defect in the perfect supercell, with a search for lower electronic states, in our DFT code (576 atoms): 97 s on one H100.", "HSE06 single point of the host alone in the perfect supercell, with a search for lower electronic states, in our DFT code (576 atoms): 87 s on one H200.", "dielectric-dependent r²SCAN hybrid single point of the defect in the perfect supercell, with a search for lower electronic states, in our DFT code (576 atoms): 128 s on one H100.", "dielectric-dependent r²SCAN hybrid single point of the host alone in the perfect supercell, with a search for lower electronic states, in our DFT code (576 atoms): 114 s on one H200."]}